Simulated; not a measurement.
{"formula": "Sr(SCN)2", "space_group": "C2/c", "property": "point defect", "of": {"defect": "interstitial H"}, "method": {"name": "DD-RSH-CAM supercell at one k-point, with the atoms held where r²SCAN left them after a search in PBEsol, and corrected for its size", "program": "VASP 6.6.1, with our DFT code for the band gap and the permittivities, and pydefect 0.10.1 for the correction"}, "notes": ["Charges from +1 to −1 were calculated, in a supercell of 56 atoms whose images lie 10.5 Å apart. There, at one mean-value k-point, away from Γ, VASP relaxed eleven defect structures with PBEsol, and then, with r²SCAN, the best at each charge that the defect held. A relaxation stops, often at its first step in the second functional, once it is predicted to gain under 4 meV more in the first or 8 meV in the second, and that gain is counted. One that runs out of steps may have up to 50 meV left. The size correction (after Kumagai and Oba) uses a static permittivity of 5.4 to 6.9 by axis.", "VASP then ran DD-RSH-CAM on four of the defect's structures and on the perfect cell, with the atoms held. Those are the states that were stable in r²SCAN or might become so, and the hybrid hasn't tested any other charge. The valence-band top is the perfect cell's highest level, moved by r²SCAN's step from its k-point to the true top, and the gap of 6.5 eV is DD-RSH-CAM's by our DFT code. DD-RSH-CAM's share of exact exchange falls from 100% at short range to 31% at long range, which is the inverse of the crystal's electronic permittivity, and is half way between at 0.4 Å.", "Only its likeliest places were calculated, so a lower one may have been missed. Only the nearest neighbours are listed, so longer bonds may be left out.", "The remaining notes are on the crystal's structure and ground state.", "The gap in r²SCAN is typically 20 to 30% too narrow, by our tests."], "caution": "Some of these results are doubtful; see the notes after them.", "values": {"host_band_gap_eV": 6.52, "stable_charges": [1, 0, -1], "transition_levels": [{"charges": "+1/0", "above_valence_band_eV": 3.09, "below_conduction_band_eV": 3.43}, {"charges": "0/-1", "above_valence_band_eV": 3.38, "below_conduction_band_eV": 3.14}]}, "structure": {"cell": {"a": 10.012, "b": 6.613, "c": 8.127, "beta": 90.42}, "sites": [["Sr", "4e", 0, 0.095, 0.25], ["C", "8f", 0.1182, 0.3594, 0.8957], ["N", "8f", 0.0592, 0.2187, 0.9467], ["S", "8f", 0.2012, 0.4502, 0.3228]], "relaxed_in": "r²SCAN", "starting_structure": "a measured one from the Crystallography Open Database"}, "ground_state": {"method": "r²SCAN", "program": "our DFT code", "energy_above_hull_meV_per_atom": 144, "magnetic_order": "none"}, "notes_on_the_results": {"notes": ["As the Fermi level rises through the gap, the defect's charge goes from +1 to 0, then −1. (+1/0) lies 3.09 eV above the valence-band top and 3.43 eV below the conduction-band bottom. (0/−1) lies 3.38 eV above the valence-band top and 3.14 eV below the conduction-band bottom.", "Counting from the valence-band top, the study from r²SCAN's energies, in HSE06's gap of 5.0 eV, has (+1/0) at 2.30 eV; (0/−1) at 2.58 eV. That puts (+1/0) 2.71 eV and (0/−1) 2.43 eV below HSE06's conduction-band bottom.", "At a charge of +1, it has 1 N at 1.03 Å. At a charge of 0, with one unpaired electron and 72% of the atoms' spin on one C, it has 1 N at 1.03 Å. At a charge of −1, it has 1 N at 1.02 Å, and one C atom has moved 1.2 Å towards it.", "At a charge of 0, DD-RSH-CAM leaves a force of 1.5 eV/Å, net of any in the perfect cell, on an atom, so that state might gain up to some tenths of an eV by relaxing.", "In r²SCAN the lowest state at a charge of −1 came from the proton's own structure, and lies 0.07 eV below the best from the other starting structures. From +1 to that state the H stays bonded to N, and the highest filled orbital then has its largest share, 61%, on one N."], "on_the_method": {"known_error": "This sort of defect wasn't checked systematically, but donors' levels deeper than 0.1 eV were 0.4 eV from measured ones on average, and anion vacancies' 0.2 eV."}}, "run_times": {"this_property": ["Our DFT code, r²SCAN DFPT permittivity and Born charges with their ground state (14 atoms, 45 k-points, further k-points of its own for the field's response): 9 s on 16 vCPUs (AMD EPYC).", "Our DFT code, RPA@r²SCAN dielectric matrix at one q-point with its ground state (14 atoms, 3 k-points, 1,122 empty bands, 150 eV screening cutoff): 28 s on 16 vCPUs (AMD EPYC).", "Our DFT code, DD-RSH-CAM single point (14 atoms, 24 k-points): 42 s on 16 vCPUs (AMD EPYC).", "Our DFT code, DD-RSH-CAM's screened stand-in single point with band energies (14 atoms, 24 k-points, bands at 8 k-points): 1.9 min on 16 vCPUs (AMD EPYC).", "Our DFT code, r²SCAN single point (14 atoms, 45 k-points): 9 s on 4 vCPUs (AMD EPYC).", "Our DFT code, HSE06 single point with band energies (14 atoms, 24 k-points, bands at 8 k-points): 95 s on 16 vCPUs (AMD EPYC).", "Our DFT code, r²SCAN single point with band energies (14 atoms, 75 k-points, bands at 4 k-points): 10 s on 4 vCPUs (AMD EPYC).", "Our DFT code, r²SCAN DFPT Γ-point phonons, permittivity and Born charges with their ground state (14 atoms, 45 k-points, further k-points of its own for the field's response): 19 s on 16 vCPUs (AMD EPYC).", "pydefect, finite-size charge corrections, 15 runs: 2 to 3 s each on 4 vCPUs, summing to 35 s.", "Its runs, timed or not, include those on the perfect crystal, and the semilocal search for the defect's structures."]}}